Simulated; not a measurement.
{"formula": "TaSbO5", "space_group": "P2_1/m", "property": "Mössbauer parameters", "of": {"nucleus": "121Sb"}, "method": {"name": "r²SCAN", "program": "dft", "known_error": "In our tests its isomer shifts missed 16 measured ones by 0.5 mm/s on average, and its quadrupole couplings missed 83 measured ones of various elements, three of them Sb's, by 10% in the median."}, "notes": ["The parameters are for atoms at rest. Velocities are for the γ ray of 37.13 keV. The coupling is eQVzz, for the ground level's tabulated quadrupole moment Q of −543 mb (Stone, IAEA, INDC(NDS)-0833, 2021). A site's number counts its element's sites in the structure's order.", "The isomer shift is against InSb, from the density at the nucleus by a straight line that is fitted to the measured shifts of 16 sites. In our tests that line put InSb itself at +0.47 mm/s, and not at zero. How well it ranks similar crystals hasn't been tested.", "Spin–orbit coupling is left out, which can move the gradients at and beside Ta and Sb. In our tests it moved some heavy elements' by next to nothing, and Bi's in Bi₂Se₃ by over half.", "The remaining notes are on the crystal's structure and ground state.", "In a wide-gap oxide of Ti, V, Nb, Ta, Mo or W, the gap in r²SCAN is typically 0 to 15% below the measured edge of absorption, by our tests."], "caution": "The crystal's structure or ground state is in some doubt; see the notes after the results.", "values": {"sites": {"Sb1": {"isomer_shift_mm_per_s": 7.72, "quadrupole_coupling_mm_per_s": -1.75, "Vzz_1e21_V_per_m2": 3.99, "asymmetry": 0.07, "Vzz_axis": "at 84° to its shortest bond (to O)"}, "Sb2": {"isomer_shift_mm_per_s": 7.44, "quadrupole_coupling_mm_per_s": -1.04, "Vzz_1e21_V_per_m2": 2.37, "asymmetry": 0.01, "Vzz_axis": "towards a neighbouring O"}}, "mean_isomer_shift_mm_per_s": 7.58}, "structure": {"cell": {"a": 7.065, "b": 5.716, "c": 12.05, "beta": 91.36}, "sites": [["Ta", "2e", 0.1449, 0.25, 0.9394], ["Ta", "2e", 0.3424, 0.25, 0.4497], ["Sb", "2e", 0.5418, 0.25, 0.1582], ["Sb", "2e", 0.9781, 0.25, 0.6496], ["O", "2a", 0, 0, 0], ["O", "2d", 0.5, 0, 0.5], ["O", "2e", -0.0191, 0.25, 0.8045], ["O", "2e", 0.2248, 0.25, 0.5992], ["O", "2e", 0.3231, 0.25, 0.0684], ["O", "2e", 0.4595, 0.25, 0.3033], ["O", "4f", 0.1449, 0.0191, 0.3971], ["O", "4f", 0.3148, 0.0158, 0.8634]], "relaxed_in": "r²SCAN", "starting_structure": "a guess, made by putting other elements into another crystal's structure, and relaxing or resizing it with learned potentials"}, "ground_state": {"method": "r²SCAN", "program": "dft", "energy_above_hull_meV_per_atom": 155, "magnetic_order": "none"}, "notes_on_the_results": {"notes": ["By Löwdin's projections, Sb1's valence shell holds 0.95 s and 1.70 p electrons, of which the p orbital along the axis of Vzz holds 0.57 electrons, and the two across it 0.57 each on average; Sb2's valence shell holds 0.96 s and 1.70 p electrons, of which the p orbital along the axis of Vzz holds 0.57 electrons, and the two across it 0.57 each on average. These counts move charge from anions to cations, so they compare only between sites with like neighbours, and to about 0.03 electron. In our tests an imbalance of under 0.2 electron followed the gradient poorly. In a few test crystals an s electron was worth about −19 mm/s of shift, and a p electron +1.", "The remaining notes are on the crystal's structure and ground state.", "The crystal lies 155 meV per atom above another structure of this formula, one from our own calculations in space group Cc."]}, "run_times": {"this_property": ["r²SCAN single point with electric field gradients (28 atoms, 80 k-points): 12 s on 16 vCPUs (Intel Xeon).", "r²SCAN single point (28 atoms, 80 k-points): 28 s on 16 vCPUs (Intel Xeon).", "Together these used 11 vCPU-minutes."]}}